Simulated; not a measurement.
{"formula": "AgCdAlTe3", "space_group": "Cm", "property": "large polarons", "method": {"name": "r²SCAN+rVV10, by Fröhlich's model and Feynman's solution of it, from the band masses, the Born charges and the vibrations at Γ, with the response to a field in r²SCAN", "program": "dft", "known_error": "In our tests on six simple semiconductors and halides, the electrons' coupling lay within 20% of the value that follows from measurements in five (listed by Devreese, arXiv:cond-mat/0004497) and was half of it in CuCl (whose measured phonon we took from memory), and holes, edges of d or f bands and compounds of Pb, Bi or Po weren't tested."}, "notes": ["Spin–orbit coupling is left out. Where an edge is made of the levels of Te, other than s levels, it can change that carrier's mass severalfold, and the other values change with the mass.", "Masses are in electron masses, at the polar phonons' energy from each band edge, and α is the Fröhlich coupling. The model leaves out short-range forces, which can trap a carrier whatever its α.", "Here k is in the reciprocal vectors of the cell that is given.", "The remaining notes are on the crystal's structure and ground state.", "r²SCAN+rVV10 puts Cu's and Ag's filled d levels too high, so such a compound's gap is typically 0.6 to 1.1 eV too narrow, and can close."], "caution": "Some of these results are doubtful; see the notes after them.", "values": {"electron_frohlich_coupling": 0.274, "electron_polaron_binding_meV": 6.4, "electron_polaron_mass_m_e": 0.14, "hole_frohlich_coupling": 0.773, "hole_polaron_binding_meV": 18, "hole_polaron_mass_m_e": 0.7, "mean_longitudinal_polar_phonon_meV": 23}, "structure": {"cell": {"a": 14.828, "b": 4.427, "c": 6.434, "beta": 115.74}, "sites": [["Ag", "2a", 0, 0, 0], ["Cd", "2a", 0.3283, 0, 0.3257], ["Al", "2a", 0.6595, 0, 0.6421], ["Te", "2a", 0.1602, 0, 0.8833], ["Te", "2a", 0.5014, 0, 0.2558], ["Te", "2a", 0.8242, 0, 0.5899]], "relaxed_in": "r²SCAN+rVV10", "starting_structure": "a calculated one, made by putting other elements into a structure from the Materials Project or the Crystallography Open Database and relaxing it with the learned potential PET-OMat"}, "ground_state": {"method": "r²SCAN+rVV10", "program": "dft", "energy_above_hull_meV_per_atom": 20, "magnetic_order": "none"}, "notes_on_the_results": {"notes": ["ε∞ is 7.70 and ε₀ is 10.1, and 1/ε∞ − 1/ε₀, as a mean over directions, is 0.0306. The longitudinal polar modes that screen most lie between 14 and 42 meV.", "Electrons, at Γ: the conductivity mass is 0.13, and α uses ⟨√m⟩² = 0.13. Summed over the polar modes, α is 0.27, and with a mean phonon of 23 meV the length √(ħ/2mω) is 35.4 Å. The polaron is bound by 6.4 meV, and its mass is 0.14.", "Holes, at the zone-boundary point k = (1, 0, 0): the conductivity mass is 0.56, and α uses ⟨√m⟩² = 1.1. Summed over the polar modes, α is 0.77, and with a mean phonon of 23 meV the length √(ħ/2mω) is 12.4 Å. The polaron is bound by 18.1 meV, and its mass is 0.70. With the band's anisotropy, the coupling adds to the polaron's mass, to first order, as α = 1.26 would in a round band. By direction and band, the masses run from about 0.24 to 33 or more, so one mass stands for them only roughly. At Γ the valence bands are within 0.03 eV of this edge, which a parabola with that conductivity mass wouldn't be, so the holes' values are rough.", "Each band within 0.12 eV of an edge is calculated out to 0.4 Å⁻¹ from it, and interpolated smoothly between the calculated directions. The conductivity mass is from the carriers' mean squared speed in those bands, by Boltzmann's weights. Their kT is set to two fifths of the phonons' energy, so that a parabolic band's current would be carried at that energy.", "For the coupling and the range of masses, a band is taken as a parabola in each direction, which understates α and the polaron's mass where it flattens further out. Where it doesn't reach the phonons' energy, the parabola is fitted where it comes nearest to that, and is rough. In the coupling, a split-off band counts by its Boltzmann factor at 300 K, or is left out if it's over 0.04 eV away and flat in some direction. A polaron's mass is the conductivity mass times the factor that Feynman's whole solution gives for the ellipsoid that best fits its band.", "With so narrow a calculated gap, ε∞ and a light band's mass can be far off, and the polarons' values with them."]}, "run_times": {"this_property": ["r²SCAN+rVV10 finite-difference Γ-point phonons with their ground state (6 atoms, 135 k-points): 86 s on 16 vCPUs (AMD EPYC).", "r²SCAN DFPT permittivity and Born charges with their ground state (6 atoms, 135 k-points, further k-points of its own for the field's response): 39 s on 16 vCPUs (AMD EPYC).", "r²SCAN+rVV10 single point with band energies, 2 runs (6 atoms, 135 k-points, bands at 105 k-points): 12 to 13 s each on 16 vCPUs (AMD EPYC).", "r²SCAN+rVV10 single point with band energies, 9 runs (6 atoms, 135 k-points): from 12 s (bands at 11 k-points) to 51 s (bands at 169 k-points) on 4 vCPUs, summing to 3.5 min.", "Together these used 54 vCPU-minutes."]}}